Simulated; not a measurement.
{"series": "Wet etching by HF, with 3 further water molecules: Si(OH)₂–OSiH₃, with OH or O⁻ on the centre", "what_changes": "the number of O⁻ groups on the centre", "about": "These values are gathered from the members' own records, and the series may have further members that aren't given here. A pair of members is compared in the methods that have both. The methods disagree on it if two put it in opposite orders, each by more than any stated margin, and it's otherwise too close to tell if one is within that margin. Signs are counted likewise. A percentage is null where the mean size is within the margin. Agreement between methods doesn't show that they're right.", "quantities": [{"quantity": "the free energy of the whole reaction with the neutral reagent, between separate molecules with no explicit water at 25 °C, in kJ/mol", "methods_and_checks": ["Each cluster is a free molecule, whose name gives the bond that breaks after a dash, or as atoms 1 and 2 of its SMILES, and one step's rate isn't a film's etch rate. The functionals' values are def2-TZVPD single points by PySCF 2.15.1, in SMD water unless another continuum is named, on B3LYP-D4's structures, which a learned potential proposed, and with B3LYP-D4's vibrations. Any CCSD(T) is Psi4 1.11's DLPNO, with MP2's correction to the basis limit and ωB97M-V's solvation. The separate reactants are the cluster alone, and the etchant with its waters, each at 1 mol/L but for water, which is pure.", "Against eight measured equilibria, ωB97M-V's net reactions are 28 kJ/mol (109%) too favourable for the four in which HF replaces a borate's OH, and 6 (47%) off on average for the rest.", "Against the NBS tables (Wagman et al., J. Phys. Chem. Ref. Data 11, Suppl. 2, 1982), ωB97M-V in SMD hydrates a lone HF 14 kJ/mol (43%) too weakly, and a water 4 kJ/mol (16%) too strongly, which by itself makes the side with HF too high."], "members": [{"member": "Si(OH)₃–OSiH₃", "ωB97M-V": -29.5, "PBE0-D3(BJ)": -27.8, "r²SCAN-D4": -32.4, "LC-ωPBE-D3(BJ)": -26.5, "CCSD(T)": -28.0, "ωB97M-V in C-PCM": -26.4}, {"member": "Si(OH)₂(O⁻)–OSiH₃", "ωB97M-V": -42.9, "PBE0-D3(BJ)": -41.9, "r²SCAN-D4": -44.6, "LC-ωPBE-D3(BJ)": -41.3, "CCSD(T)": -41.4, "ωB97M-V in C-PCM": -41.9}], "agreement": {"margin": 4.0, "all methods": {"on_each_member's_sign": {"agree": 2, "disagree": 0}, "on_each_pair's_order": {"agree": 1, "disagree": 0}}, "PBE0-D3(BJ) against ωB97M-V": {"on_each_member's_sign": {"agree": 2, "disagree": 0}, "on_each_pair's_order": {"agree": 1, "disagree": 0}, "mean_difference": 1.35, "mean_absolute_difference_as_percent_of_the_mean_size": 3.7, "mean_absolute_difference_in_changes_between_members_as_percent_of_their_mean_size": 5.2}, "r²SCAN-D4 against ωB97M-V": {"on_each_member's_sign": {"agree": 2, "disagree": 0}, "on_each_pair's_order": {"agree": 1, "disagree": 0}, "mean_difference": -2.3, "mean_absolute_difference_as_percent_of_the_mean_size": 6.4, "mean_absolute_difference_in_changes_between_members_as_percent_of_their_mean_size": 9.0}, "LC-ωPBE-D3(BJ) against ωB97M-V": {"on_each_member's_sign": {"agree": 2, "disagree": 0}, "on_each_pair's_order": {"agree": 1, "disagree": 0}, "mean_difference": 2.3, "mean_absolute_difference_as_percent_of_the_mean_size": 6.4, "mean_absolute_difference_in_changes_between_members_as_percent_of_their_mean_size": 10.4}, "CCSD(T) against ωB97M-V": {"on_each_member's_sign": {"agree": 2, "disagree": 0}, "on_each_pair's_order": {"agree": 1, "disagree": 0}, "mean_difference": 1.5, "mean_absolute_difference_as_percent_of_the_mean_size": 4.1, "mean_absolute_difference_in_changes_between_members_as_percent_of_their_mean_size": 0.0}, "ωB97M-V in C-PCM against ωB97M-V": {"on_each_member's_sign": {"agree": 2, "disagree": 0}, "on_each_pair's_order": {"agree": 1, "disagree": 0}, "mean_difference": 2.05, "mean_absolute_difference_as_percent_of_the_mean_size": 5.7, "mean_absolute_difference_in_changes_between_members_as_percent_of_their_mean_size": 15.7}}}]}